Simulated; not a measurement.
{"formula": "NaAgMnBr4", "space_group": "Imma", "property": "band gap", "method": {"name": "HSE06, without phonons or spin–orbit coupling", "program": "dft", "known_error": "We have no test on such magnets, and in our tests on 44 magnetic insulators of 3d metals HSE06 missed the measured gap by 0.7 eV on average."}, "notes": ["Whether the gap is direct is judged in the zone of the magnetic cell, which is twice as large as the crystal's primitive cell and folds its bands.", "Excitations within a partly filled d shell can absorb light far below this gap.", "The remaining notes are on the crystal's structure and ground state.", "r²SCAN+U+rVV10 can choose the wrong magnetic order, or give one to a crystal that really has none."], "structure": {"cell": {"a": 8.194, "b": 8.202, "c": 11.54}, "sites": [["Na", "4c", 0.25, 0.25, 0.25], ["Ag", "4a", 0, 0, 0], ["Mn", "4e", 0, 0.25, 0.6263], ["Br", "8h", 0, -0.0007, 0.7529], ["Br", "8i", 0.2457, 0.25, 0.9979]], "relaxed_in": "r²SCAN+U+rVV10 (U = 1.7 eV on Mn)", "starting_structure": "a calculated one from the Alexandria database"}, "values": {"band_gap_eV": 3.56, "gap_type": "indirect, but nearly direct", "least_direct_gap_eV": 3.57, "sizes_of_the_largest_moments_within_atomic_spheres_μB": {"Mn": 4.45}}, "ground_state": {"method": "r²SCAN+U+rVV10", "program": "dft", "energy_above_hull_meV_per_atom": 49, "band_gap_eV": 2.75, "magnetic_order": "antiferromagnetic"}, "run_times": {"this_property": ["HSE06 single point with band energies (28 atoms, 8 k-points, bands at 4 k-points, spin-polarised): 49 s on 32 vCPUs (Intel Xeon)."]}}